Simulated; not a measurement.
{"title": "Pb in place of Si, by its depth in Si(111)-2×2 with adatoms", "sort": "surface segregation", "process": "epitaxy on Si from the vapour, or its doping, pretreatment or contamination", "equation": "Pb (deep) + Si (shallow) → Pb (shallow) + Si (deep)", "surface": "Si(111)-2×2 with adatoms: one adatom over a second-layer atom (the T4 site) and one rest atom in each 2×2 unit, as a model of the clean face's larger reconstruction. It is clean.", "series": [{"series": "surface segregation, as the dopant changes (crystal: Si; face: (111)-2×2 with adatoms; cover: none)", "what_changes": "the dopant", "here": "Pb"}, {"series": "surface segregation, as the face changes (dopant: Pb; crystal: Si; cover: none)", "what_changes": "the face", "here": "(111)-2×2 with adatoms"}, {"series": "surface segregation, as the crystal changes (dopant: Pb; face: (111)-2×2 with adatoms; cover: none)", "what_changes": "the crystal", "here": "Si"}], "method": {"slab": "The slab has 10 atomic layers, and was built at the bulk's r²SCAN+rVV10 lattice constants. Its lowest two layers are held, as is the underside's ending of H. The top's reconstruction and cover were chosen, and weren't tested against others. The dopant was relaxed from the lattice's sites. No other form, such as an interstitial, was searched for. For this record DFT relaxed all but the 36 held atoms of the slab's 135 (PbSi₁₂₂H₁₂), in a periodic cell of 13.31 by 13.31 Å at 60° (1.54 nm²) that is 27.5 Å high.", "dft": "Plane-wave PAW DFT in our DFT code, with a cutoff of 510 eV (around which the plane waves fade out), a 2×2 mesh of k-points shifted from Γ by 0.5 and 0.5 of a step, Gaussian smearing of 0.02 eV and a dipole correction. Structures were converged on r²SCAN+rVV10's own forces, to 0.03 eV/Å unless a doubt says otherwise, by our optimiser, in which a learned potential only chooses the next point. Each energy is then a single point with a search for lower electronic states, magnetic ones included. The values in HSE06-D3(BJ), rev-vdW-DF2 and RPBE are such single points on r²SCAN+rVV10's structures, and not those methods' own minima or saddles. RPBE has no dispersion term, so can put a state that dispersion binds, as it does a large adsorbed molecule, far too high.", "search": "Each slab was relaxed by DFT from the built lattice, with no search for rebuilt forms, so a lower form may exist."}, "known_errors": ["This sort of step missed our check against measurements. Against 6 measured segregation enthalpies on Si(001) and Ge(001), r²SCAN+rVV10 was off by 0.29 eV on average (53% of their mean size), and too low in 4. On the same structures the error was 0.30 eV (53%) in HSE06-D3(BJ), 0.26 eV (47%) in rev-vdW-DF2, 0.28 eV (51%) in RPBE. Of 9 differences over 0.3 eV between those cases, r²SCAN+rVV10 had the right sign in 8, and was off by 0.39 eV (72%) on average. The references are all one laboratory's, from growth that may not have reached equilibrium, and no compound was checked.", "On our structures, mostly of non-metals, VASP's single points repeated 133 of r²SCAN+rVV10's barriers to 0.008 eV on average (1% of their mean size), and 159 reaction energies to 0.012 eV (1%). A finer k-mesh moved such values by under 0.01 eV on average (under 1%), and by 0.17 eV at most.", "Segregation energies can depend more on the k-mesh than that average, where the dopant gives a carrier. A dopant can also give its carrier to the surface's own states, and its energy then needn't have levelled off by the deep reference's layer.", "Energies are electronic ones, extrapolated to no smearing, with no zero-point, thermal or entropy terms and no spin–orbit coupling. They hold for this slab and coverage, and the slab's size wasn't varied for this case."], "values": [{"quantity": "segregation energy to an adatom's place", "definition": "The neutral slab's energy with the Pb atom there, less that with it in the sixth atomic layer, so it's negative where the shallower site is favoured. There is one Pb atom to 154 Å² of the face, so neither state is the dilute bulk's. Where a layer has several such sites, the lowest counts.", "eV": {"r²SCAN+rVV10": -1.89, "HSE06-D3(BJ)": -1.79, "rev-vdW-DF2": -1.99, "RPBE": -2.07}, "agreement": "The slab's 3 methods with dispersion agree on the sign, and span 0.20 eV, or 11% of r²SCAN+rVV10's value. RPBE, without dispersion, has the same sign as r²SCAN+rVV10."}, {"quantity": "segregation energy to the top atomic layer (a site that bears an adatom)", "definition": "As for the value before, at this site.", "eV": {"r²SCAN+rVV10": -0.97, "HSE06-D3(BJ)": -0.9, "rev-vdW-DF2": -0.99, "RPBE": -1.01}, "agreement": "The slab's 3 methods with dispersion agree on the sign, and span 0.09 eV, or 9% of r²SCAN+rVV10's value. RPBE, without dispersion, has the same sign as r²SCAN+rVV10."}, {"quantity": "segregation energy to the top atomic layer (a threefold site)", "definition": "As for the value before, at this site.", "eV": {"r²SCAN+rVV10": -1.31, "HSE06-D3(BJ)": -1.2, "rev-vdW-DF2": -1.36, "RPBE": -1.44}, "agreement": "The slab's 3 methods with dispersion agree on the sign, and span 0.16 eV, or 12% of r²SCAN+rVV10's value. RPBE, without dispersion, has the same sign as r²SCAN+rVV10."}, {"quantity": "segregation energy to the second atomic layer", "definition": "As for the value before, at this site.", "eV": {"r²SCAN+rVV10": -0.54, "HSE06-D3(BJ)": -0.47, "rev-vdW-DF2": -0.57, "RPBE": -0.6}, "agreement": "The slab's 3 methods with dispersion agree on the sign, and span 0.10 eV, or 19% of r²SCAN+rVV10's value. RPBE, without dispersion, has the same sign as r²SCAN+rVV10."}, {"quantity": "segregation energy to the third atomic layer", "definition": "As for the value before, at this site.", "eV": {"r²SCAN+rVV10": -0.27, "HSE06-D3(BJ)": -0.24, "rev-vdW-DF2": -0.27, "RPBE": -0.29}, "agreement": "The slab's 3 methods with dispersion agree on the sign, and span 0.03 eV, or 11% of r²SCAN+rVV10's value. RPBE, without dispersion, has the same sign as r²SCAN+rVV10."}], "states": {"about": "All of these are r²SCAN+rVV10's, unless a key names another method. An atom's number is its place in the cell, and a bonded neighbour is any atom within about 1.3 times the sum of the covalent radii, which at a saddle can be a mere contact. Bader's charges are left out where their basins were doubtful, and on a slab with covalent bonds between like atoms, where their signs can mislead. Löwdin's are on another scale, and are too positive by the electrons that their orbitals miss, as their mean shows. A slab's gap and edges are those of the whole thin slab at its k-points, surface states and underside included, so they aren't the material's own. Those points omit Γ, so they can overstate even the slab's gap, and serve only to compare states. The dipole is the whole cell's, and is positive where its positive end is on top.", "each": [{"state": "Pb in an adatom's place", "formula": "PbSi₁₂₂H₁₂", "forms_relaxed_by_dft": 1, "bonded_neighbours_Å": {"Pb134": "Si16 2.79, Si4 2.87, Si2 2.87, Si6 2.88"}, "loewdin_charges_e": {"Pb134": 0.27, "mean of all atoms": 0.04}, "gap_eV": {"r²SCAN+rVV10": 0.53, "HSE06-D3(BJ)": 0.78}, "band_edges_from_the_vacuum_eV": {"r²SCAN+rVV10": {"highest_filled": -4.91, "lowest_empty": -4.39}, "HSE06-D3(BJ)": {"highest_filled": -5.02, "lowest_empty": -4.24}}, "dipole_e_Å": -0.09, "positions_Å": "Si2 8.89 0.02 20.69; Si4 12.18 1.92 20.69; Si6 8.88 3.83 20.69; Si16 9.98 1.93 19.75; Pb134 9.99 1.92 22.54"}, {"state": "Pb in the top atomic layer (a site that bears an adatom)", "formula": "PbSi₁₂₂H₁₂", "forms_relaxed_by_dft": 1, "bonded_neighbours_Å": {"Pb6": "Si20 2.67, Si17 2.67, Si134 2.71, Si16 2.84"}, "loewdin_charges_e": {"Pb6": 0.19, "mean of all atoms": 0.04}, "gap_eV": {"r²SCAN+rVV10": 0.78, "HSE06-D3(BJ)": 1.09}, "band_edges_from_the_vacuum_eV": {"r²SCAN+rVV10": {"highest_filled": -5.12, "lowest_empty": -4.34}, "HSE06-D3(BJ)": {"highest_filled": -5.24, "lowest_empty": -4.15}}, "dipole_e_Å": -0.21, "positions_Å": "Pb6 8.86 3.87 21.03; Si16 10.10 1.72 19.65; Si17 6.35 3.70 20.15; Si20 10.26 5.96 20.15; Si134 10.11 1.71 22.07"}, {"state": "Pb in the top atomic layer (a threefold site)", "formula": "PbSi₁₂₂H₁₂", "forms_relaxed_by_dft": 1, "bonded_neighbours_Å": {"Pb3": "Si15 2.70, Si17 2.70, Si14 2.70"}, "loewdin_charges_e": {"Pb3": 0.04, "mean of all atoms": 0.04}, "gap_eV": {"r²SCAN+rVV10": 0.76, "HSE06-D3(BJ)": 1.1}, "band_edges_from_the_vacuum_eV": {"r²SCAN+rVV10": {"highest_filled": -4.97, "lowest_empty": -4.21}, "HSE06-D3(BJ)": {"highest_filled": -5.11, "lowest_empty": -4.01}}, "dipole_e_Å": -0.14, "positions_Å": "Pb3 5.55 1.92 21.80; Si14 6.63 0.04 20.19; Si15 3.38 1.93 20.19; Si17 6.63 3.80 20.19"}, {"state": "Pb in the second atomic layer", "formula": "PbSi₁₂₂H₁₂", "forms_relaxed_by_dft": 2, "bonded_neighbours_Å": {"Pb17": "Si3 2.61, Si7 2.64, Si6 2.64, Si29 2.70"}, "loewdin_charges_e": {"Pb17": 0.12, "mean of all atoms": 0.04}, "gap_eV": {"r²SCAN+rVV10": 0.84, "HSE06-D3(BJ)": 1.17}, "band_edges_from_the_vacuum_eV": {"r²SCAN+rVV10": {"highest_filled": -5.14, "lowest_empty": -4.3}, "HSE06-D3(BJ)": {"highest_filled": -5.27, "lowest_empty": -4.1}}, "dipole_e_Å": -0.22, "positions_Å": "Si3 5.37 1.61 21.55; Si6 9.13 3.74 20.84; Si7 5.32 5.94 20.84; Pb17 6.53 3.64 20.39; Si29 6.66 3.85 17.70"}, {"state": "Pb in the third atomic layer", "formula": "PbSi₁₂₂H₁₂", "forms_relaxed_by_dft": 2, "bonded_neighbours_Å": {"Pb29": "Si43 2.59, Si40 2.61, Si41 2.61, Si17 2.66"}, "loewdin_charges_e": {"Pb29": 0.1, "mean of all atoms": 0.04}, "gap_eV": {"r²SCAN+rVV10": 0.75, "HSE06-D3(BJ)": 1.04}, "band_edges_from_the_vacuum_eV": {"r²SCAN+rVV10": {"highest_filled": -5.06, "lowest_empty": -4.32}, "HSE06-D3(BJ)": {"highest_filled": -5.17, "lowest_empty": -4.13}}, "dipole_e_Å": -0.22, "positions_Å": "Si17 6.57 3.69 20.58; Pb29 6.67 3.87 17.93; Si40 7.78 1.77 16.85; Si41 4.30 3.78 16.84; Si43 7.87 5.94 16.93"}, {"state": "Pb in the sixth atomic layer", "formula": "PbSi₁₂₂H₁₂", "forms_relaxed_by_dft": 2, "bonded_neighbours_Å": {"Pb66": "Si55 2.58, Si54 2.58, Si52 2.58, Si78 2.58"}, "loewdin_charges_e": {"Pb66": 0.08, "mean of all atoms": 0.04}, "gap_eV": {"r²SCAN+rVV10": 0.78, "HSE06-D3(BJ)": 1.1}, "band_edges_from_the_vacuum_eV": {"r²SCAN+rVV10": {"highest_filled": -5.1, "lowest_empty": -4.32}, "HSE06-D3(BJ)": {"highest_filled": -5.22, "lowest_empty": -4.12}}, "dipole_e_Å": -0.23, "positions_Å": "Si52 7.63 1.74 14.63; Si54 11.32 3.88 14.63; Si55 7.66 5.95 14.72; Pb66 8.87 3.85 13.84; Si78 8.88 3.84 11.26"}]}, "run_times": ["r²SCAN+rVV10 relaxation in our DFT code, with the learned potential PET-MAD choosing the steps, 9 runs (135 atoms): 113 to 733 s each on 16 vCPUs (AMD EPYC, Intel Xeon).", "r²SCAN+rVV10 single point in our DFT code, with a search for lower electronic states, 9 runs (135 atoms): 160 to 675 s each on 16 vCPUs (AMD EPYC, Intel Xeon, Intel Xeon 6975P-C).", "rev-vdW-DF2 single point in our DFT code, with a search for lower electronic states, 6 runs (135 atoms): 115 to 229 s each on 16 vCPUs (AMD EPYC, AMD EPYC 9755, Intel Xeon).", "RPBE single point in our DFT code, with a search for lower electronic states, 6 runs (135 atoms): 96 to 285 s each on 16 vCPUs (AMD EPYC, Intel Xeon).", "HSE06-D3(BJ) single point in our DFT code, with a search for lower electronic states, 6 runs (135 atoms): 20 to 25 s each on one H100."]}